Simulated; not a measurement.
{"formula": "KCu2NbS4", "space_group": "Ama2", "property": "Seebeck coefficient against doping and temperature", "of": {"carriers": "electrons"}, "method": {"name": "Boltzmann equation at a constant relaxation time, on HSE06's bands with spin–orbit coupling, as our own script fitted them to its levels and r²SCAN's", "program": "The DFT code and BoltzTraP2 26.3.1", "known_error": "In our only tests with gaps over 1 eV in r²SCAN, on three oxides and TiCoSb, whose gaps reach 2.2 eV, it fell short of all 14 measured coefficients, typically by a third. Our checks add no k-points between the lines that a note describes, so a value can occasionally be off by several times what they show, above all where many bands cross near an edge, as in a supercell."}, "notes": ["Each mass is that of one parabolic band with as many electrons and the same conductivity or Seebeck coefficient.", "While one sign of carrier conducts, the coefficient depends on how the relaxation time changes with energy, and not on its length. The second set of values has scattering in proportion to the density of states, which in doped crystals missed measurements by more, nearly always falling short, and sometimes had the wrong sign.", "The highest power factor is sought among the dopings of 10¹⁷ to 10²¹ per cm³ that give the coefficient the carriers' own sign, and leave the Fermi level within 0.5 eV of the gap.", "Doping only moves the Fermi level in the static crystal's bands, which is crude at 10²¹ per cm³. Phonon drag and polarons are left out, and whether the crystal can be so doped or so heated isn't calculated.", "The remaining notes are on the crystal's structure and ground state.", "r²SCAN puts Cu's and Ag's filled d levels too high, so such a compound's gap is typically 0.6 to 1.1 eV too narrow, and can close."], "caution": "Some of these results are doubtful; see the notes after them.", "structure": {"cell": {"a": 7.448, "b": 18.413, "c": 5.502}, "sites": [["K", "4b", 0.25, 0.1787, 0], ["Cu", "4a", 0, 0, 0.272], ["Cu", "4b", 0.25, 0.3957, 0.2525], ["Nb", "4b", 0.25, 0.3887, 0.7524], ["S", "4b", 0.25, 0.2917, 0.4938], ["S", "4b", 0.25, 0.494, 0.5174], ["S", "8c", -0.0007, 0.1053, 0.4992]], "relaxed_in": "r²SCAN", "starting_structure": "a calculated one from the Materials Project"}, "values": {"net_doping_per_cm3": [1e+18, 1e+19, 1e+20, 1e+21], "seebeck_coefficient_microvolt_per_K": {"300 K": [-687, -489, -294, -119], "600 K": [-754, -555, -357, -159], "900 K": [-782, -583, -385, -185]}, "seebeck_coefficient_with_scattering_by_density_of_states_microvolt_per_K": {"300 K": [-625, -428, -236, -93], "600 K": [-717, -518, -322, -133], "900 K": [-754, -556, -358, -161]}, "seebeck_coefficient_by_axis_microvolt_per_K": {"a": {"300 K": [-670, -472, -278, -108], "600 K": [-742, -543, -345, -149], "900 K": [-772, -574, -375, -176]}, "b": {"300 K": [null, null, null, null], "600 K": [null, null, null, null], "900 K": [-811, -612, -414, null]}, "c": {"300 K": [-710, -512, -316, -131], "600 K": [-766, -568, -369, -167], "900 K": [-790, -591, -392, -191]}}, "conductivity_over_relaxation_time_1e18_per_ohm_m_s": {"300 K": [0.012, 0.12, 1.2, 11], "600 K": [0.01, 0.1, 1.0, 9.2], "900 K": [0.008, 0.08, 0.8, 7.3]}, "conductivity_over_relaxation_time_by_axis_1e18_per_ohm_m_s": {"a": {"300 K": [0.021, 0.21, 2.1, 17], "600 K": [0.016, 0.16, 1.5, 14], "900 K": [0.012, 0.12, 1.2, 10]}, "b": {"300 K": [null, null, null, null], "600 K": [null, null, null, null], "900 K": [0.00071, 0.0071, 0.071, null]}, "c": {"300 K": [0.015, 0.15, 1.5, 16], "600 K": [0.014, 0.14, 1.4, 13], "900 K": [0.012, 0.12, 1.2, 11]}}, "fermi_level_above_the_conduction_band_bottom_eV": {"300 K": [-0.14, -0.08, -0.02, 0.07], "600 K": [-0.34, -0.22, -0.1, 0.04], "900 K": [-0.56, -0.38, -0.2, -0.01]}, "conductivity_mass_in_electron_masses": {"300 K": [2.3, 2.3, 2.3, 2.5], "600 K": [2.8, 2.8, 2.8, 3.1], "900 K": [3.5, 3.5, 3.5, 3.9]}, "seebeck_mass_in_electron_masses": {"300 K": [4.5, 4.5, 4.5, 4.5], "600 K": [3.8, 3.8, 3.7, 3.3], "900 K": [3.1, 3.1, 3.1, 2.8]}, "highest_power_factor_over_relaxation_time_1e10_W_per_m_K2_s": {"300 K": 17, "600 K": 24, "900 K": 25}, "doping_at_that_power_factor_per_cm3": {"300 K": 6e+20, "600 K": 7e+20, "900 K": 9e+20}, "seebeck_coefficient_at_that_power_factor_microvolt_per_K": {"300 K": -153, "600 K": -186, "900 K": -195}, "gap_of_these_bands_eV": 2.72}, "ground_state": {"method": "r²SCAN", "program": "dft", "energy_above_hull_meV_per_atom": 0, "magnetic_order": "none"}, "notes_on_the_results": {"notes": ["The bands are r²SCAN's, corrected by a fit to HSE06's own levels at 36 k-points. Near the edges the fit misses a point that is left out of it by about 4 meV, on average.", "The bands have a gap of 2.72 eV, against a gap of 1.94 eV in r²SCAN with spin–orbit coupling.", "Within 0.3 eV of their bottom, the conduction bands have minima at the zone-boundary point k = (0, 0.5, 0.5) (one valley), at the zone-boundary point k = (0.5, 1, 0) (one valley, shared by 3 bands of one spin, 0.03 eV higher), at the zone-boundary point k = (0.5, 0, 0) (one valley, in one spin–orbit branch, 0.04 eV higher), at Γ (one valley, in one spin–orbit branch, 0.19 eV higher) and further off at other points. Here k is in the reciprocal axes of the conventional cell. Valleys with a barrier of under 15 meV between them count as one. Where the coupling parts the spins, a valley that is named for a point may lie beside it. Where two bands cross, the interpolation can make the crossing look like a valley.", "The sums count the calculated bands' states within 1.2 eV of the band edges, with BoltzTraP2's limit on the Fermi function's argument (fd._FD_XMAX) set to 60. For the second set, our script finds the mean squared velocity at each energy in bins of 0.005 meV, on up to eight randomly shifted k-meshes.", "BoltzTraP2 interpolated the bands from 204 k-points that symmetry leaves distinct, and misses further points near the edges by about 2 meV. The crystal's lattice planes lie up to 9.2 Å apart, so each k-point near a band edge was put on a line of 12 across the zone, at right angles to those planes. As a check, the sums were repeated with lines of half as many, and with a Fourier series that is smoother from one line to the next, each time with other random shifts. That changes the given tables of Seebeck coefficients and conductivities by 5% or less, with a coefficient's size taken as at least 86 μV/K and at most 500. Any that it changes by over 5%, or doesn't give, is null, as is an axis's coefficient wherever its conductivity is. So is any mass or power factor that rests on one, or itself changes by over 10%, or whose best doping isn't settled.", "The values without an axis are for grains of all orientations side by side. It can conduct under 5% as well along b as it does at best, so the coefficient there is of little use."]}, "run_times": {"this_property": ["r²SCAN+SOC single point with band energies, 5 runs (16 atoms, 24 k-points): from 15 s (bands at 6 k-points) to 61 s (bands at 47 k-points) on 16 vCPUs, summing to 2.8 min.", "Gaussian-process model of a hybrid's correction to the bands, 3 runs: 1 to 2 s each on 4 vCPUs (AMD EPYC), summing to 5 s.", "HSE06+SOC single point with band energies, 4 runs (16 atoms, 15 k-points, light settings): from 64 s (bands at 6 k-points) to 2.6 min (bands at 9 k-points) on 32 vCPUs, summing to 6.8 min.", "r²SCAN+SOC single point with band energies, 2 runs (16 atoms, 24 k-points, bands at 61 k-points): 48 to 74 s each on 16 vCPUs (Intel Xeon).", "BoltzTraP2, band interpolation and Boltzmann transport, 3 runs (16 atoms, 36 bands): from 34 s (108 irreducible k-points) to 49 s (204 irreducible k-points) on 4 vCPUs (AMD EPYC), summing to 2.0 min.", "BoltzTraP2, band interpolation and search for valleys (16 atoms, 36 bands, 88 irreducible k-points): 3 s on 4 vCPUs (AMD EPYC).", "Together these used 5.1 vCPU-hours."]}}